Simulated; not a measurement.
{"material": "amorphous SiO₂/largely crystalline HfO₂ with an oxide layer of 50% La and 50% U", "family": "dipole layers between amorphous silica and largely crystalline hafnia", "design": {"dopant": "U", "codopant": "La", "share": 50}, "added_cations_1e14_per_cm2": {"La": 3.63, "U": 3.63}, "method": "Learned potentials made this structure. NEP89 quenched the two films, and PET-MAD relaxed them, and then, with every mass set to 25 u, melted the middle of the stack at 5000 K, held it at 3200 K for 4.5 ps, cooled it to 1400 K in 9 ps and then to 100 K, and relaxed it. r²SCAN at 500 eV (PAW, Γ point, dipole correction) then relaxed it for up to 12 steps, towards 0.12 eV/Å. Atoms tagged 0 stayed where the potentials put them, and those tagged 2 moved as one body. The undoped stacks' and crystalline oxides' values were calculated beforehand in the DFT code, with the same PAW files. A threshold shift is the vacuum step of a blank, which is the same stack with a layer of HfO₂, less this stack's.", "check_against_measurements": "This method missed its check: for six elements, differences between mean shifts were 0.32 V off, where 0.25 was allowed and predicting no change gives 0.44. That supports a large change's direction, and not its size. The other quantities are unchecked. No measured shift was compared for U.", "limits": "There is no silicon channel, gate metal or fixed charge, and the layer was put at the interface by hand. The potentials have no explicit long-range electrostatics. PET-MAD's energies favour large dipoles more than r²SCAN's do, so it probably exaggerates differences between layers. The slab's free faces can set its gap. The melt's height is fixed by an assumed volume for each oxide, which the added thickness mostly repeats.", "note": "This is one small glass. Its step scatters from glass to glass by 0.6 to 1.2 V, depending on the layer, so only the mean of many is a prediction. A state's shares are as the DFT code divides it among the atoms, and another division would give other shares.", "zero_of_the_shifts": "The blank only adds HfO₂ to HfO₂, which should shift nothing, yet its vacuum step lies 0.26 ± 0.05 V from that of the stack with no layer, for an unknown cause. So the zero of these shifts is unsure by about that much, and those from the blank were mostly more negative than the measured ones.", "threshold_shift_of_all_cells_V": {"mean": -0.339, "standard_error": 0.064, "cells": 125, "mean_from_the_stack_with_no_layer": -0.081}, "r2SCAN": {"vacuum_step_hafnia_less_silica_eV": -1.222, "slab_gap_eV": 1.547, "highest_filled_state_shares": {"Si": 0.0, "O": 0.94, "Hf": 0.04, "U": 0.02, "La": 0.01}, "lowest_empty_state_shares": {"Si": 0.0, "O": 0.11, "Hf": 0.0, "U": 0.89, "La": 0.0}, "threshold_shift_V": -0.573, "largest_force_left_eV_per_angstrom": 0.081, "dopants": {"La": {"effective_coordination_number": 5.86, "oxygen_bond_angstrom": 2.442, "share_of_its_oxygens_on_Si": 0.35, "share_of_its_oxygens_on_Hf": 0.48}, "U": {"effective_coordination_number": 4.04, "oxygen_bond_angstrom": 1.974, "share_of_its_oxygens_on_Si": 0.25, "share_of_its_oxygens_on_Hf": 0.25}}, "Si_O_Si_bridges": 43, "oxygens_on_one_Si": 10, "O_O_bonds": 0}, "structure_from_the_learned_potentials": {"cell_angstrom": [10.5, 10.5, 30.0], "elements": "Si O O Si O O Si O O O O O O O O O O O Si Si O Si O O O O Si Si O O Si O O Si Si O Si O Si Si O O O O Si Si O O O O O O O Si Si O O O Si Si Si O O Si O O O Si O O O Si O O O O Hf O O O O Hf O O O O Hf O O O O O O Hf O Hf O O Hf O O O O Hf Hf Hf Hf Hf O Hf Hf Hf Hf O Hf Hf Hf O Hf O O O O Hf O Hf O O O O O O O O O O Hf O O Hf O Hf O O U O La O U O La O O O U O La O O O O O O O La O U O O O", "tags": "00100110100011011001000010011011101100100111100001101101110010010111010111121121111211222212122221221222112121112122112211122111221212221122211211111111111111111111111111", "positions_angstrom": [[9.808, 4.388, 6.011], [6.827, 3.411, 7.804], [9.263, 6.135, 12.164], [0.954, 9.727, 6.458], [6.502, 7.398, 5.462], [4.996, 2.391, 13.734], [2.972, 4.466, 9.172], [2.878, 5.903, 8.366], [7.929, 7.363, 9.811], [0.759, 0.532, 5.472], [5.803, 4.938, 6.014], [9.678, 7.114, 7.466], [2.851, 8.414, 14.441], [2.786, 0.931, 12.014], [9.866, 4.404, 7.625], [2.913, 8.225, 9.251], [9.733, 10.367, 14.432], [4.779, 7.23, 7.299], [6.358, 0.833, 6.446], [8.221, 9.885, 14.661], [8.28, 4.0, 5.616], [10.03, 7.358, 5.903], [0.396, 3.266, 5.518], [7.738, 0.859, 7.345], [8.794, 1.698, 11.943], [0.888, 8.255, 5.777], [6.811, 3.658, 6.208], [6.73, 7.643, 13.264], [1.405, 9.826, 10.479], [4.859, 0.7, 7.162], [10.439, 4.235, 9.08], [3.248, 6.105, 12.878], [8.0, 4.672, 15.776], [3.263, 0.778, 7.596], [5.901, 3.614, 9.17], [3.273, 4.642, 10.764], [3.914, 7.117, 8.642], [10.159, 9.804, 7.48], [2.545, 4.823, 12.202], [6.037, 6.415, 6.657], [4.265, 3.652, 8.623], [6.651, 6.833, 11.877], [6.441, 4.958, 9.956], [1.508, 3.785, 9.024], [3.56, 7.631, 13.26], [0.844, 1.93, 6.323], [7.196, 6.24, 7.816], [6.655, 10.052, 5.465], [10.175, 5.834, 5.336], [0.714, 1.686, 10.861], [10.261, 5.698, 9.737], [2.39, 1.992, 6.886], [1.026, 7.418, 11.152], [2.097, 0.79, 10.586], [7.415, 8.677, 5.859], [7.578, 9.021, 13.397], [9.465, 3.238, 9.89], [2.997, 0.997, 9.222], [9.21, 0.554, 7.992], [8.287, 7.394, 8.234], [9.599, 1.779, 10.567], [6.299, 2.237, 5.601], [8.869, 8.301, 5.215], [2.18, 8.445, 10.685], [10.222, 1.77, 7.522], [5.1, 7.084, 9.778], [7.302, 0.722, 14.953], [6.544, 6.538, 10.298], [7.6, 8.695, 7.502], [9.097, 0.585, 9.588], [2.43, 9.941, 7.126], [0.082, 6.125, 11.251], [6.345, 10.49, 21.073], [9.907, 3.658, 17.925], [6.49, 5.32, 21.138], [6.338, 8.934, 24.774], [8.123, 0.172, 20.153], [2.872, 5.352, 21.157], [2.839, 8.937, 24.776], [5.892, 7.058, 16.884], [4.869, 5.28, 18.802], [3.393, 3.31, 15.028], [2.593, 1.454, 14.892], [4.584, 6.531, 22.771], [1.626, 3.471, 16.384], [4.87, 3.969, 16.137], [4.582, 2.533, 24.348], [9.836, 6.495, 24.733], [1.086, 9.256, 22.962], [2.836, 3.682, 24.785], [5.972, 1.765, 17.077], [6.333, 1.24, 24.718], [1.012, 1.342, 19.351], [2.836, 10.371, 23.242], [1.078, 1.286, 22.763], [6.338, 10.372, 23.246], [4.582, 1.281, 22.762], [3.297, 8.5, 11.869], [9.837, 10.375, 23.248], [9.838, 8.939, 24.78], [6.093, 2.487, 10.304], [4.587, 9.254, 22.957], [8.086, 1.284, 22.766], [4.588, 7.787, 24.352], [0.222, 2.031, 20.998], [1.116, 5.98, 20.417], [1.083, 2.533, 24.353], [5.191, 3.502, 17.969], [6.331, 3.682, 24.775], [8.775, 4.162, 19.452], [7.839, 6.994, 20.704], [1.585, 3.145, 18.425], [8.089, 7.788, 24.353], [3.64, 7.755, 19.77], [6.334, 5.122, 23.252], [2.835, 5.123, 23.258], [4.668, 6.15, 20.509], [10.043, 0.029, 21.054], [1.087, 7.79, 24.358], [9.834, 1.243, 24.723], [9.617, 5.547, 20.975], [0.747, 7.832, 20.022], [7.184, 3.916, 12.85], [9.836, 5.125, 23.259], [8.089, 6.534, 22.77], [1.393, 9.689, 19.829], [7.209, 3.548, 18.466], [8.02, 6.098, 18.897], [8.087, 4.008, 22.965], [8.09, 9.256, 22.96], [2.242, 9.703, 18.16], [2.836, 6.494, 24.729], [8.046, 0.509, 18.226], [2.832, 1.24, 24.713], [1.085, 4.009, 22.97], [6.339, 6.492, 24.723], [6.353, 10.382, 16.987], [2.903, 10.159, 21.058], [4.581, 4.005, 22.96], [8.084, 2.536, 24.352], [9.833, 3.684, 24.785], [4.733, 9.356, 20.379], [4.842, 9.79, 15.882], [1.082, 6.536, 22.775], [8.818, 4.94, 13.87], [0.742, 3.781, 20.229], [0.69, 1.453, 13.552], [5.319, 9.657, 18.538], [1.147, 5.628, 16.365], [9.479, 6.653, 16.74], [3.549, 8.288, 17.05], [7.828, 9.007, 16.049], [0.038, 5.692, 14.516], [7.471, 6.672, 14.357], [6.587, 2.108, 12.436], [5.991, 0.397, 12.172], [8.279, 2.447, 16.565], [1.353, 7.449, 16.687], [0.958, 4.93, 11.904], [9.561, 3.124, 14.283], [8.37, 8.731, 19.964], [1.646, 5.32, 18.489], [2.567, 3.612, 13.234], [8.865, 2.352, 20.41], [4.131, 0.037, 13.838], [5.974, 7.792, 20.791], [7.669, 6.768, 16.767], [5.16, 7.908, 13.594], [3.461, 2.759, 18.611], [2.858, 5.451, 15.477]]}, "structure_after_r2SCAN": {"cell_angstrom": [10.5, 10.5, 30.0], "elements": "Si O O Si O O Si O O O O O O O O O O O Si Si O Si O O O O Si Si O O Si O O Si Si O Si O Si Si O O O O Si Si O O O O O O O Si Si O O O Si Si Si O O Si O O O Si O O O Si O O O O Hf O O O O Hf O O O O Hf O O O O O O Hf O Hf O O Hf O O O O Hf Hf Hf Hf Hf O Hf Hf Hf Hf O Hf Hf Hf O Hf O O O O Hf O Hf O O O O O O O O O O Hf O O Hf O Hf O O U O La O U O La O O O U O La O O O O O O O La O U O O O", "tags": "00100110100011011001000010011011101100100111100001101101110010010111010111121121111211222212122221221222112121112122112211122111221212221122211211111111111111111111111111", "positions_angstrom": [[9.808, 4.388, 6.011], [6.827, 3.411, 7.804], [9.322, 6.202, 12.171], [0.954, 9.727, 6.458], [6.502, 7.398, 5.462], [5.103, 2.354, 13.69], [2.975, 4.466, 9.152], [2.878, 5.903, 8.366], [7.934, 7.355, 9.808], [0.759, 0.532, 5.472], [5.803, 4.938, 6.014], [9.678, 7.114, 7.466], [3.033, 8.358, 14.49], [2.834, 0.944, 11.976], [9.866, 4.404, 7.625], [2.943, 8.239, 9.263], [9.94, 10.288, 14.211], [4.779, 7.23, 7.299], [6.358, 0.833, 6.446], [8.394, 9.913, 14.366], [8.28, 4.0, 5.616], [10.03, 7.358, 5.903], [0.396, 3.266, 5.518], [7.738, 0.859, 7.345], [8.904, 1.704, 11.953], [0.888, 8.255, 5.777], [6.811, 3.658, 6.208], [6.851, 7.596, 13.195], [1.445, 9.826, 10.5], [4.859, 0.7, 7.162], [10.462, 4.251, 9.072], [3.357, 6.096, 12.857], [8.355, 4.833, 15.887], [3.263, 0.778, 7.596], [5.909, 3.59, 9.181], [3.27, 4.681, 10.734], [3.914, 7.117, 8.642], [10.159, 9.804, 7.48], [2.597, 4.84, 12.19], [6.037, 6.415, 6.657], [4.265, 3.652, 8.623], [6.683, 6.722, 11.863], [6.449, 4.941, 9.933], [1.519, 3.774, 8.998], [3.691, 7.61, 13.257], [0.844, 1.93, 6.323], [7.196, 6.24, 7.816], [6.655, 10.052, 5.465], [10.175, 5.834, 5.336], [0.766, 1.694, 10.79], [10.332, 5.708, 9.751], [2.39, 1.992, 6.886], [1.108, 7.422, 11.178], [2.138, 0.789, 10.558], [7.415, 8.677, 5.859], [7.75, 8.943, 13.191], [9.491, 3.262, 9.903], [3.038, 0.992, 9.213], [9.21, 0.554, 7.992], [8.287, 7.394, 8.234], [9.648, 1.791, 10.536], [6.299, 2.237, 5.601], [8.869, 8.301, 5.215], [2.242, 8.456, 10.706], [10.222, 1.77, 7.522], [5.104, 7.072, 9.779], [7.507, 0.786, 14.506], [6.552, 6.511, 10.274], [7.6, 8.695, 7.502], [9.107, 0.595, 9.589], [2.43, 9.941, 7.126], [0.141, 6.151, 11.262], [6.968, 10.46, 20.935], [10.232, 3.963, 18.088], [7.252, 5.21, 20.926], [6.982, 8.886, 24.642], [8.683, 0.248, 19.99], [3.529, 5.37, 21.036], [3.484, 8.889, 24.644], [6.198, 7.101, 16.898], [5.365, 5.174, 18.718], [3.462, 3.303, 14.96], [2.68, 1.438, 14.823], [5.229, 6.483, 22.64], [1.756, 3.373, 16.388], [4.965, 4.037, 15.975], [5.227, 2.485, 24.216], [10.481, 6.447, 24.601], [1.731, 9.208, 22.831], [3.481, 3.634, 24.654], [6.52, 1.939, 16.714], [6.978, 1.192, 24.587], [1.404, 1.309, 19.245], [3.481, 10.323, 23.11], [1.723, 1.237, 22.631], [6.983, 10.324, 23.114], [5.227, 1.233, 22.63], [3.357, 8.516, 11.898], [10.482, 10.327, 23.117], [10.482, 8.891, 24.649], [6.147, 2.5, 10.354], [5.232, 9.206, 22.825], [8.731, 1.236, 22.635], [5.233, 7.739, 24.22], [0.726, 2.064, 20.938], [1.724, 5.879, 20.327], [1.728, 2.485, 24.221], [5.564, 3.485, 17.714], [6.976, 3.634, 24.644], [8.848, 4.252, 19.598], [8.529, 7.146, 20.609], [2.1, 3.037, 18.387], [8.734, 7.74, 24.221], [4.347, 7.702, 19.59], [6.979, 5.074, 23.12], [3.48, 5.075, 23.126], [5.318, 6.119, 20.376], [10.614, 0.024, 20.96], [1.732, 7.741, 24.226], [10.479, 1.195, 24.591], [10.237, 5.469, 20.864], [1.361, 7.749, 19.972], [7.372, 3.888, 13.009], [10.481, 5.077, 23.127], [8.734, 6.485, 22.639], [1.867, 9.654, 19.831], [7.528, 3.511, 18.418], [8.462, 6.236, 18.807], [8.732, 3.959, 22.834], [8.735, 9.208, 22.828], [2.615, 9.664, 18.115], [3.481, 6.446, 24.597], [8.441, 0.582, 18.07], [3.477, 1.192, 24.582], [1.73, 3.961, 22.839], [6.984, 6.444, 24.591], [6.668, 10.518, 16.78], [3.508, 10.088, 20.92], [5.226, 3.956, 22.829], [8.729, 2.488, 24.221], [10.478, 3.636, 24.653], [5.336, 9.334, 20.249], [5.075, 9.92, 15.815], [1.727, 6.488, 22.643], [8.975, 4.967, 13.882], [1.622, 3.653, 20.255], [0.796, 1.464, 13.444], [5.814, 9.768, 18.412], [1.222, 5.52, 16.474], [9.758, 7.066, 16.601], [3.878, 8.282, 16.961], [8.0, 9.141, 15.824], [0.124, 5.76, 14.529], [7.575, 6.673, 14.348], [6.727, 2.065, 12.491], [6.046, 0.399, 12.119], [8.863, 2.537, 16.673], [1.686, 7.276, 16.811], [0.992, 4.96, 11.966], [9.791, 3.164, 14.369], [9.041, 8.822, 19.773], [2.165, 5.222, 18.379], [2.663, 3.581, 13.157], [9.379, 2.378, 20.303], [4.202, 0.014, 13.76], [6.647, 7.772, 20.696], [7.984, 6.95, 16.729], [5.294, 7.914, 13.558], [3.952, 2.574, 18.383], [2.787, 5.364, 15.345]]}, "run_times": ["melt and quench of 2 cells with the learned potential PET-MAD, 64 runs (170 atoms): 2,102 to 7,234 s each on 4 vCPUs (AMD EPYC, Intel Xeon).", "r²SCAN relaxation, 128 runs (170 atoms): 391 to 4,549 s each on 16 vCPUs (AMD EPYC, Intel Xeon).", "HSE06 single point, 4 runs (170 atoms): 601 to 2,364 s each on 16 vCPUs (AMD EPYC, Intel Xeon)."]}